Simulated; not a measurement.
{"formula": "NaFeTi3O8", "space_group": "Cm", "property": "refractive index and optical absorption", "method": {"name": "r²SCAN+U by independent particles, moved to HSE06's gap, without excitons, local fields, phonons or spin–orbit coupling", "program": "dft", "known_error": "We have no test on magnets, and in our tests on 54 other crystals with direct gaps over 1.2 eV, it missed the refractive index measured below the gap by 3% on average."}, "notes": ["In a magnet one shift for all transitions is crude, and those within an ion's own shell, which colour many such crystals, are missing.", "The onsets share the error of HSE06's gap. In our tests on 44 magnetic insulators of 3d metals, HSE06 missed the measured gap, mostly an edge of absorption, by 0.7 eV on average, and was usually too wide.", "The remaining notes are on the crystal's structure and ground state.", "In our tests on oxides, the gap in r²SCAN with a U missed measured ones by 0.5 eV on average, and was about as often too wide as too narrow.", "r²SCAN+U can choose the wrong magnetic order, or give one to a crystal that really has none."], "values": {"refractive_index_at_long_wavelengths": 2.2, "electronic_permittivity": 4.83, "refractive_index_at_589_nm": 2.29, "refractive_index_at_589_nm_by_polarisation": {"at 14° from a": 2.25, "along b": 2.28, "at 32° from c": 2.32}, "birefringence_at_long_wavelengths": 0.053, "birefringence_at_589_nm": 0.062, "abbe_number": 19, "onset_of_direct_absorption_at_1_per_μm_eV": 3.94, "onset_above_band_gap_eV": 0.01, "onset_of_direct_absorption_at_10_per_μm_eV": 4.08, "direct_absorption_at_589_nm_per_μm": 0, "efficiency_of_an_ideal_solar_cell_0.5_μm_thick_by_direct_absorption_percent": 0.1}, "structure": {"cell": {"a": 12.302, "b": 3.81, "c": 6.511, "beta": 107.41}, "sites": [["Na", "2a", 0, 0, 0], ["Fe", "2a", 0.3054, 0, 0.7397], ["Ti", "2a", 0.4047, 0, 0.3249], ["Ti", "2a", 0.6093, 0, 0.7335], ["Ti", "2a", 0.7075, 0, 0.3252], ["O", "2a", 0.1405, 0, 0.749], ["O", "2a", 0.2421, 0, 0.3725], ["O", "2a", 0.3849, 0, 0.0392], ["O", "2a", 0.4523, 0, 0.6683], ["O", "2a", 0.5663, 0, 0.4034], ["O", "2a", 0.634, 0, 0.0427], ["O", "2a", 0.7683, 0, 0.681], ["O", "2a", 0.8691, 0, 0.3282]], "relaxed_in": "r²SCAN+U (U = 2.5 eV on Fe and 1.4 eV on Ti)", "starting_structure": "a calculated one from the Materials Project"}, "ground_state": {"method": "r²SCAN+U", "program": "dft", "energy_above_hull_meV_per_atom": 1, "magnetic_order": "antiferromagnetic"}, "notes_on_the_results": {"notes": ["Every transition is moved up by 1.01 eV, which makes the least direct gap 3.94 eV, as in HSE06. That is also its band gap, to within 0.02 eV.", "The transition across r²SCAN+U's least direct gap is weak: its Kane energy 2|p|²/m is 0.37 eV, as a mean over polarisations. No transition at that point up to 3.0 eV higher has a mean Kane energy of 1 eV.", "Some polarisation reaches 1 per μm at 3.94 eV, and at 4.04 eV all of them do, a spread of 0.10 eV. The first polarisation lies nearly perpendicular to the ac plane and the last at 47° from a, 89° apart.", "Up to 11 eV, the mean ε₂, smoothed by 0.1 eV, has peaks of 7.7 at 5.9 eV and 5.6 at 8.3 eV."]}, "run_times": {"this_property": ["HSE06 single point with band energies (26 atoms, 36 k-points, bands at 10 k-points, spin-polarised): 85 s on 16 vCPUs (AMD EPYC).", "r²SCAN+U single point with independent-particle optics (26 atoms, 150 k-points, 217 bands, k·p interpolation between the k-points, spin-polarised): 9.1 min on 16 vCPUs (Intel Xeon).", "r²SCAN+U single point with independent-particle optics (26 atoms, 150 k-points, 1 k-point for the optics, 79 empty bands, spin-polarised): 1.7 min on 16 vCPUs (AMD EPYC).", "Together these used 3.2 vCPU-hours."]}}